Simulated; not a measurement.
{"reaction": "[B(iBu)3]2 → 2 B(iBu)3", "what": "Splitting the dimer of triisobutylborane, in the gas", "ligands": {"iBu": "isobutyl"}, "about": "Each species is calculated as one uncharged molecule in vacuum, in its lowest form found, whatever its form in a real solid, liquid or vapour. Molecules are chosen to fill series, and some have never been made.", "series": ["Splitting the dimer of M(iBu)3, in the gas", "Splitting the dimer of BZ3, in the gas"], "method": {"program": "The DFT code, in Gaussian basis sets, with all electrons and scalar relativity (X2C).", "structures": "Shapes, conformers and spins were searched with the learned potential OrbMol-v2. The lowest few of each spin were then relaxed in PBE0-D3(BJ), which also gave the harmonic vibrations. That used x2c-TZVPPall on C and H, and the energies' basis on other atoms.", "energies": "Single points on those structures, each with a search for lower electronic states, in x2c-TZVPPall (quadruple zeta from K on) with added diffuse functions, and with no counterpoise correction. Open shells are unrestricted, and so is a singlet where that lowers it. Each species has the spin that is lowest in ωB97M-V, which is the main method. ωB97M(2) is a double hybrid.", "thermal_terms": "An ideal gas at 1 bar, of rigid rotors with PBE0-D3(BJ)'s unscaled harmonic vibrations. The entropy of modes under about 100 cm⁻¹ is damped by Grimme's formula. Only one conformer counts, so entropies and free energies of floppy molecules are rough. All the methods share these terms, and the spin–orbit shift.", "charges_and_bond_orders": "Intrinsic charges and spin populations come from the DFT code's own form of intrinsic atomic orbitals, and bond orders are Wiberg–Mayer indices in similar orbitals.", "spin_orbit_coupling": "Only degenerate radicals' first-order lowering is counted, from their PBE0 orbitals, or for a free atom from the DFT code's built-in PBE atom."}, "check_against_measurements": "This reaction counts as unchecked, as the check had too few cases like it. On 20 measured enthalpies of splitting dimers (halides of Li, Na, K, Al, Ga, In, Sn and Fe, and Al2Me6), ωB97M-V is off by a mean of 5 kJ/mol (3.1%), and passes the marks that were set beforehand.", "check_of_the_search": "Of 139 random reactions that were searched again, with 2.5 times the effort and other random starts, 0 of 263 species and 2 of 32 saddles came out over 4 kJ/mol lower. The largest fall in a barrier was 41 kJ/mol (13%). The reaction enthalpies moved by a mean of 0.1 kJ/mol (0.04%). That leaves out 1 whose repeat hadn't ended.", "products_less_reactants": {"enthalpy_at_298_K_kJ_per_mol": {"ωB97M-V": 32.1, "PBE0-D3(BJ)": 28.8, "r²SCAN-D4": 26.0, "ωB97M(2)": 26.5}, "agreement": "The 4 values agree on its sign. They span 6 kJ/mol, or 19% of ωB97M-V's.", "its_parts_kJ_per_mol": {"ωB97M-V electronic energy": 37.1, "spin–orbit shift": 0.0, "PBE0-D3(BJ) zero-point energy": -1.8, "heating to 298 K": -3.2}, "PBE0-D3(BJ)_entropy_at_298_K_J_per_mol_K": 179, "ωB97M-V_Gibbs_energy_at_1_bar_kJ_per_mol": {"298 K": -21, "500 K": -62, "700 K": -103}, "D3(BJ)_dispersion's_part_of_PBE0's_value_kJ_per_mol": 36.2}, "ceilings_on_the_rate": {"method": "A rough ceiling, as no path was searched: the equilibrium constant, times the rate at which the two products would rejoin if every collision of hard spheres 5 Å across did so, and at most kT/h. A barrier to rejoining, a change of spin or the need to line up makes the real rate lower, perhaps by powers of ten. It's the forward rate alone, in the high-pressure limit, so a small molecule at a reactor's pressure can be far slower, and a surface far faster. The rates aren't checked against measurements, and an error of 10 kJ/mol changes one 8-fold at 300 °C. The methods share their entropies, whose error can be tenfold too, and isn't in the spread.", "200 °C": "In every method it's at the cap that kT/h sets, 10^13.0 per s, so the energies don't limit it.", "300 °C": "In every method it's at the cap that kT/h sets, 10^13.1 per s, so the energies don't limit it.", "400 °C": "In every method it's at the cap that kT/h sets, 10^13.1 per s, so the energies don't limit it."}, "species": [{"species": "[B(iBu)3]2", "name": "triisobutylborane dimer", "formula": "C24H54B2", "spin": "singlet", "starts_relaxed": {"by the learned potential": 108, "by DFT, until clearly higher": 3}, "in_PBE0-D3(BJ)": {"bonds_to_the_centre": [{"ligand": "iBu", "count": 6, "distances_Å": {"B–C": 1.575}, "bond_order": 1.01, "relaxed_force_constant_N_per_m": 346, "ligand's_intrinsic_charge_e": -0.12}], "angles_degrees": {"C–B–C": [119, 120]}, "distance_between_the_centres_Å": 4.14, "bond_order_between_the_centres": 0.0, "centre's_charge_e": {"intrinsic": 0.34, "Bader": 1.98}, "dipole_moment_D": 0.29, "highest_filled_level_eV": -7.81, "orbital_gap_eV": 7.4, "zero_point_energy_kJ_per_mol": 1942.2, "entropy_at_298_K_J_per_mol_K": 910, "strongest_harmonic_infrared_bands_[cm⁻¹,km/mol]": [[1305, 178], [1376, 158], [3031, 182], [3106, 303], [3113, 427]], "atoms_Å": "B 0.000 0.000 0.000; C -2.539 -1.920 0.682; C -2.102 -1.497 -0.713; C -2.519 -2.534 -1.745; C -0.596 -1.254 -0.745; H -3.620 -2.066 0.737; H -2.062 -2.866 0.958; H -2.260 -1.179 1.434; H -2.611 -0.559 -0.961; H -3.597 -2.710 -1.723; H -2.251 -2.216 -2.755; H -2.021 -3.489 -1.555; H -0.077 -2.174 -0.448; H -0.273 -1.109 -1.791; C -0.563 1.733 2.701; C -0.470 2.299 1.292; C -1.290 3.575 1.167; C -0.911 1.256 0.270; H -0.224 2.454 3.448; H 0.039 0.827 2.810; H -1.599 1.471 2.938; H 0.578 2.556 1.101; H -0.978 4.327 1.896; H -1.193 4.011 0.170; H -2.351 3.368 1.336; H -0.979 1.728 -0.726; H -1.946 0.964 0.481; C 3.879 -0.852 0.160; C 2.395 -1.170 0.263; C 2.107 -1.981 1.519; C 1.551 0.101 0.246; H 4.197 -0.227 0.999; H 4.487 -1.761 0.173; H 4.105 -0.310 -0.761; H 2.124 -1.780 -0.606; H 2.675 -2.914 1.534; H 1.047 -2.230 1.605; H 2.384 -1.409 2.410; H 1.891 0.750 -0.580; H 1.775 0.693 1.142; B 0.661 2.756 -3.018; C 1.858 5.821 -2.957; C 1.231 5.071 -1.789; C 1.784 5.589 -0.469; C 1.459 3.568 -1.932; H 1.679 6.896 -2.884; H 2.940 5.664 -2.972; H 1.463 5.481 -3.917; H 0.153 5.267 -1.800; H 1.627 6.665 -0.362; H 1.310 5.093 0.381; H 2.860 5.402 -0.405; H 2.536 3.374 -1.975; H 1.137 3.073 -0.999; C -2.805 3.259 -4.920; C -1.697 2.423 -4.295; C -2.294 1.316 -3.439; C -0.740 3.298 -3.490; H -3.488 2.644 -5.511; H -2.398 4.034 -5.574; H -3.394 3.757 -4.144; H -1.135 1.953 -5.111; H -2.975 0.688 -4.018; H -1.526 0.668 -3.015; H -2.864 1.742 -2.607; H -1.280 3.735 -2.638; H -0.476 4.183 -4.093; C 3.035 -0.345 -3.776; C 2.721 1.120 -3.511; C 3.434 2.017 -4.512; C 1.217 1.379 -3.539; H 2.669 -0.645 -4.762; H 4.110 -0.538 -3.747; H 2.558 -0.992 -3.036; H 3.097 1.364 -2.511; H 4.515 1.863 -4.489; H 3.241 3.073 -4.313; H 3.089 1.803 -5.528; H 0.718 0.639 -2.892; H 0.827 1.147 -4.538"}}, {"species": "B(iBu)3", "name": "triisobutylborane", "formula": "C12H27B", "spin": "singlet", "starts_relaxed": {"by the learned potential": 48, "by DFT, until clearly higher": 2}, "in_PBE0-D3(BJ)": {"bonds_to_the_centre": [{"ligand": "iBu", "count": 3, "distances_Å": {"B–C": 1.576}, "bond_order": 1.01, "relaxed_force_constant_N_per_m": 345, "ligand's_intrinsic_charge_e": -0.12}], "angles_degrees": {"C–B–C": [120]}, "centre's_charge_e": {"intrinsic": 0.35, "Bader": 1.98}, "dipole_moment_D": 0.45, "highest_filled_level_eV": -7.8, "orbital_gap_eV": 7.36, "zero_point_energy_kJ_per_mol": 970.2, "entropy_at_298_K_J_per_mol_K": 545, "strongest_harmonic_infrared_bands_[cm⁻¹,km/mol]": [[1303, 109], [1379, 99], [3032, 146], [3106, 201], [3114, 225]], "atoms_Å": "B 0.000 0.000 0.000; C -2.514 3.025 -0.627; C -1.152 2.355 -0.519; C -0.299 2.678 -1.738; C -1.285 0.843 -0.349; H -2.420 4.108 -0.743; H -3.123 2.832 0.259; H -3.061 2.644 -1.494; H -0.650 2.762 0.366; H -0.172 3.755 -1.866; H 0.695 2.229 -1.663; H -0.771 2.288 -2.645; H -1.965 0.634 0.495; H -1.812 0.435 -1.219; C -0.180 -1.544 -2.805; C -0.763 -2.075 -1.502; C -0.801 -3.596 -1.514; C 0.031 -1.545 -0.311; H -0.173 -0.451 -2.826; H -0.747 -1.892 -3.671; H 0.853 -1.884 -2.925; H -1.795 -1.716 -1.420; H -1.252 -3.989 -0.600; H 0.211 -4.004 -1.587; H -1.374 -3.976 -2.364; H -0.362 -1.999 0.615; H 1.058 -1.923 -0.374; C 3.468 0.649 1.848; C 2.553 0.048 0.792; C 3.143 0.238 -0.598; C 1.151 0.649 0.860; H 4.470 0.216 1.804; H 3.074 0.486 2.854; H 3.566 1.729 1.702; H 2.480 -1.028 0.987; H 2.513 -0.213 -1.369; H 4.138 -0.204 -0.677; H 3.235 1.304 -0.829; H 0.773 0.567 1.894; H 1.220 1.730 0.689"}}], "notes_on_the_results": {"remarks": ["The lowest dimer found is a loose pair, with no bonded bridge."]}, "run_times": ["search over shapes, conformers and spins, with the learned potential OrbMol-v2, 2 runs (40 to 80 atoms): 230 to 3,582 s each on 4 vCPUs (AMD EPYC).", "PBE0-D3(BJ) relaxations and vibrations, in the DFT code (80 atoms): 63 s on one H200.", "single points in four functionals, with PBE0's charges and bond orders, in the DFT code (80 atoms): 41 s on one H200.", "PBE0-D3(BJ) relaxations and vibrations, in the DFT code (40 atoms): 255 s on 16 vCPUs (AMD EPYC).", "single points in four functionals, with PBE0's charges and bond orders, in the DFT code (40 atoms): 229 s on 16 vCPUs (AMD EPYC)."]}